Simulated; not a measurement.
{"formula": "Ba4Gd2Cd3S10", "space_group": "Cmc2_1", "property": "lattice thermal conductivity", "of": {"temperature_K": 600}, "method": {"name": "the phonons' Boltzmann equation with three-phonon, four-phonon and isotope scattering but none by spins, and wave-like tunnelling between branches, on forces from r²SCAN+rVV10", "program": "The DFT code, phono3py 4.13 and FourPhonon 1.3, with our own scripts for the force constants", "known_error": "Our test against measurement left out runs that failed such a check."}, "notes": ["The crystal is taken as perfectly ordered, and any mixing of its elements on one kind of site, as in a solid solution, would usually lower the conductivity, and greatly if their masses differ widely.", "An element's sites are numbered in the order in which the structure lists them.", "Wavevectors q are in the reciprocal axes of the conventional cell.", "The remaining notes are on the crystal's structure and ground state.", "The gap in r²SCAN+rVV10 is typically 20 to 30% too narrow, by our tests.", "r²SCAN+rVV10 can choose the wrong magnetic order, or give one to a crystal that really has none."], "caution": "Some of these results are doubtful; see the notes after them.", "structure": {"cell": {"a": 4.17, "b": 17.93, "c": 26.639}, "sites": [["Ba", "4a", 0, 0.0757, 0], ["Ba", "4a", 0, 0.0971, 0.1822], ["Ba", "4a", 0, 0.3369, 0.9538], ["Ba", "4a", 0, 0.3397, 0.2349], ["Gd", "4a", 0, 0.004, 0.3432], ["Gd", "4a", 0, 0.4196, 0.0974], ["Cd", "4a", 0, 0.2813, 0.5748], ["Cd", "4a", 0, 0.3369, 0.8052], ["Cd", "4a", 0, 0.3435, 0.3874], ["S", "4a", 0, 0.076, 0.6653], ["S", "4a", 0, 0.0917, 0.5272], ["S", "4a", 0, 0.1523, 0.8332], ["S", "4a", 0, 0.1578, 0.3617], ["S", "4a", 0, 0.2662, 0.1116], ["S", "4a", 0, 0.2865, 0.7207], ["S", "4a", 0, 0.2926, 0.4752], ["S", "4a", 0, 0.4265, 0.5902], ["S", "4a", 0, 0.4819, 0.7758], ["S", "4a", 0, 0.4888, 0.4145]], "relaxed_in": "r²SCAN+rVV10", "starting_structure": "a calculated one from the Materials Project"}, "values": {"conductivity_W_per_m_K": null}, "ground_state": {"method": "r²SCAN+rVV10", "program": "dft", "energy_above_hull_meV_per_atom": 7, "magnetic_order": "antiferromagnetic", "kind_of_order_is_decided_in_this_method": false}, "notes_on_the_results": {"notes": ["The conductivity isn't settled, since the mesh of phonons is too coarse for it.", "The solution itself came to 0.66 W/(m K), as a mean over directions. That and the figures below may be far off, and count as no values. The force constants were fitted to the forces in 36 randomly displaced supercells, with Born charges found by perturbation theory with PBEsol, on the crystal as relaxed in that.", "By direction, the solution came to 0.90 W/(m K) along a, 0.50 along b and 0.57 along c.", "The forces are those of the antiferromagnetic state that was calculated, at 0 K. Its spins then have less symmetry than the crystal, so the fit averages the force constants over their domains, and misses the harmonic forces by 0.3%. Heat that the spins carry is left out, and so is their scattering of phonons. That scattering would lower the lattice's part, above all where the spins are disordered. In our test at 300 K, MnF₂, MnO and MnTe, and NiO and Fe₂O₃ with a U, came out at 0.7 to 1.4 times their measured conductivities, but Cr₂O₃ at 3.4 times.", "The heat capacity is 1.56 MJ/(m³ K). In displacements as large as classical thermal motion's, the cubic forces are 30% of the harmonic ones. The strongest bonds set that figure, which says little of a loosely held atom. Over all the modes, most of which carry little heat, the phonons' widths are on average 6.7% of their frequencies. Four-phonon collisions make 20% of the scattering of those that carry the heat.", "Half of the heat is carried by phonons below 31 cm⁻¹, and nine tenths below 97, in a spectrum that reaches 340. Half is carried by free paths of over 7.5 nm, in modes that hold 0.71% of the heat capacity. Half is carried by phonons that are faster than 1.8 km/s, and half by those that live longer than 4.4 ps. These medians follow whichever modes still carry the heat, so more scattering can raise them.", "By frequency, in steps of 20 cm⁻¹ from zero, the shares of the heat are 22, 36, 13, 11, 8, 4 and 3%, with 3% above 140. By branch, counted from the lowest at each wavevector, the first 6 carry 16, 17, 11, 5, 7 and 4%, and the other 108 together 40%.", "These are the 8 modes with the largest shares of the heat on this mesh of 126 wavevectors, each with its number of equivalent wavevectors, its frequency, speed and lifetime, and their joint share: branch 2 at q = (0, 1/3, 0), ×2, 14 cm⁻¹, 2.2 km/s, 37 ps, 4.4%; branch 3 at q = (0, 0, 1/3), ×2, 16 cm⁻¹, 3.5 km/s, 24 ps, 4.0%; branch 1 at q = (0, 0, 1/3), ×2, 9 cm⁻¹, 2.1 km/s, 58 ps, 3.3%; branch 5 at q = (0, 1/3, 1/3), ×4, 27 cm⁻¹, 3.1 km/s, 8.1 ps, 3.2%; branch 2 at q = (0, 1/3, 1/3), ×4, 17 cm⁻¹, 2.3 km/s, 15 ps, 3.1%; branch 1 at q = (1/7, 0, 1/3), ×4, 27 cm⁻¹, 1.9 km/s, 9.3 ps, 3.0%; branch 2 at q = (1/7, 0, 1/3), ×4, 27 cm⁻¹, 2.0 km/s, 6.9 ps, 2.4%; branch 2 at q = (0, 0, 1/3), ×2, 10 cm⁻¹, 2.4 km/s, 30 ps, 2.4%. The modes nearest Γ also stand for the longer waves that the mesh misses, so their shares, and those of the lowest frequencies, depend on the mesh. The four-phonon rates are sampled at random, so the lifetime and share of a mode that is scattered mostly that way can be far off.", "It would be 20% higher without four-phonon scattering, the same with one isotope of each element, and 2% lower by relaxation times, which treat every collision as resisting the flow. Tunnelling between modes gives 37% of it, or 0.25 W/(m K), which is left out of the shares of the heat above. Our own correction for the longest sound waves, which phono3py's mesh samples poorly, gives 6% of the conductivity. In grains of 100 nm, whose walls scatter every phonon, it is 0.60 W/(m K), or 91% as much. That includes 0.25 W/(m K) of tunnelling, which was calculated again with the walls' scattering added to the modes' widths. Of the heat in those grains, tunnelling aside, half is carried below 37 cm⁻¹ and nine tenths below 103, and the lowest three branches carry 39%. With tunnelling, the conductivity within such a grain is 0.86 W/(m K) along a, 0.44 along b and 0.49 along c. Tunnelling isn't calculated again for the mean values without four-phonon scattering and with one isotope of each element, but is held at 0.25 W/(m K).", "By the fitted force constants, the lowest optical mode at Γ is 25 cm⁻¹, moving the atoms mostly along b, with 37% of its kinetic energy on Ba (15% on Ba1 and 15% on Ba3), 25% on Cd (12% on Cd3 and 12% on Cd1), 20% on Gd (17% on Gd2) and 18% on S; and the lowest mode of the waves that double the cell, at q = (0, 0, 1/2), is 13 cm⁻¹, moving the atoms mostly along b, with 36% of its kinetic energy on Ba, 23% on Cd, 21% on Gd (11% on Gd2 and 10% on Gd1) and 20% on S. Under 40 cm⁻¹ the fit can be off by tens of cm⁻¹, and can hide a weak instability. A mode can be low because its atoms are heavy, so these shares needn't show which atom is held most loosely.", "At 600 K its phonons are strongly damped. Heat then also shifts their frequencies, which is left out, and can change the value by a third or more.", "A separate calculation of its harmonic spectrum, by frozen waves, found no imaginary mode at its own wavevectors.", "The remaining notes are on the crystal's structure and ground state.", "The magnetic order is undecided, since the lowest states are too close to rank with confidence."]}, "run_times": {"this_property": ["Drawing of randomly displaced supercells: 12 s on 4 vCPUs (Intel Xeon).", "r²SCAN+rVV10 single point, 18 runs (380 atoms, spin-polarised): from 4.6 min (1 k-point) to 12 min (2 k-points) on 32 vCPUs (Intel Xeon), summing to 2.1 h.", "r²SCAN+rVV10 single point, 22 runs (spin-polarised): from 1.7 min (228 atoms, 2 k-points) to 9.5 min (228 atoms, 4 k-points) on 16 vCPUs, summing to 2.1 h.", "PBEsol single point, 2 runs (76 atoms, spin-polarised): 25 s (9 k-points) and 2.8 min (24 k-points) on 16 vCPUs.", "PBEsol relaxation (76 atoms, 9 k-points, spin-polarised, 7 steps): 52 s on 16 vCPUs (AMD EPYC).", "PBEsol single point with band energies, 3 runs (76 atoms, 24 k-points, spin-polarised): from 3.2 min (bands at 37 k-points) to 9.6 min (bands at 46 k-points) on 16 vCPUs, summing to 17 min.", "PBEsol DFPT permittivity and Born charges with their ground state (76 atoms, 10 k-points, further k-points of its own for the field's response, spin-polarised): 5.5 min on 16 vCPUs (AMD EPYC).", "phono3py and FourPhonon, phonon Boltzmann transport with three-phonon scattering and randomly sampled four-phonon processes, after a fit of force constants to given forces (38 atoms, 126 three-phonon q-points): 17 min on 16 vCPUs (AMD EPYC).", "Together these used 112 vCPU-hours."]}}